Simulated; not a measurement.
{"material": "amorphous Si₀.₉Ba₀.₁O₁.₉ on 4H-SiC", "family": "amorphous insulators on GaN and silicon carbide", "design": {"channel": "4H-SiC", "host": "Si", "guest": "Ba", "share": 0.1, "nitrogen": 0}, "what": "one cell of amorphous Si₀.₉Ba₀.₁O₁.₉", "formula": "Ba4O74Si35", "method": "Quenched from the melt with the learned potential PET-MAD, which also gave the vibrations, and relaxed with its cell in r²SCAN (our DFT code). The gap with vibrations is from one snapshot, so its difference from the gap at rest is noisy. A gap is at Γ. It passes over one filled level for every 20 anions, and up to as many empty ones that are spread over fewer than ten atoms. The optical permittivity is from r²SCAN in VASP.", "check_against_measurements": {"summary": "Barriers for holes were compared with 18 photoemission values from three groups, mostly of simple oxides on GaN. A change of insulator within one group's values was 0.63 eV off, against 1.03 eV for predicting no change, but among the metal oxides alone it was hardly better than predicting no change. Barriers for electrons failed the same check (1.6 eV off, no better than no change), and oxynitrides, the interface's own dipole and the other properties are unchecked.", "properties": {"barrier for holes": {"bar": "missed, with an error in a change of 0.63 eV, where 0.5 was allowed and predicting no change gives 1.03", "least_change_taken_as_resolved": "0.65 eV"}}, "failed": {"barrier for electrons": "an error in a change of 1.63 eV, against a bar of 0.50 and 1.60 for predicting no change"}}, "known_limit": "Against 12 measured cases on GaN and SiC, ten of this method's conduction edges were within about 0.8 eV, as often high as low. MgO's was about 3 eV too low, and that of an oxide of Al and Ti 1.5 eV too high. So a change in the barrier for electrons between insulators was no better than predicting none.", "caveats": ["By our own rule, a cell is partly crystallised if its cations' strongest Bragg peak is over half a perfect crystal's. Glassy ones have 0.15 to 0.4 of it, and some lie between.", "The hybrid's gaps of these glasses can miss those of real films by about 2 eV either way. Silica's is 9.9 eV against a measured 8.9 (Afanas'ev and Stesmans, 2000), and MgO's barriers on GaN are 2.3 eV for holes and 0.1 for electrons, against a measured 1.2 and 2.8 (Supardan and colleagues, 2019)."], "quench_ps": 13.8, "partly_crystallised": false, "density_g_cm3": 2.636, "optical_permittivity_zz": 2.258, "gap_ev": {"r2scan": 4.988, "hse06": 6.013, "dielectric_dependent_pbe0": 8.649, "dielectric_dependent_pbe0_with_vibrations": 8.363}, "cations": {"Ba": {"anions_around": 4.75, "median_bond_angstrom": 2.656}, "Si": {"anions_around": 4.029, "median_bond_angstrom": 1.624}}, "largest_force_left_ev_angstrom": 0.039, "structure_from_learned_potential": {"lattice_angstrom": [[12.015, 0.0, 0.0], [0.0, 12.015, 0.0], [0.0, 0.0, 12.015]], "sites_fractional": [["O", 0.7321, 0.8733, 0.5607], ["O", 0.6063, 0.9493, 0.1779], ["O", 0.6536, 0.1113, 0.3162], ["Si", 0.2888, 0.5221, 0.4345], ["O", 0.2053, 0.076, 0.2384], ["Si", 0.0486, 0.2714, 0.1302], ["Si", 0.4337, 0.4872, 0.232], ["O", 0.7213, 0.8952, 0.3476], ["O", 0.5202, 0.9576, 0.5405], ["O", 0.2516, 0.5965, 0.9568], ["O", 0.3706, 0.5876, 0.7823], ["O", 0.0899, 0.2391, 0.0044], ["O", 0.7143, 0.3093, 0.2261], ["O", 0.5104, 0.9471, 0.9135], ["O", 0.9236, 0.4285, 0.561], ["Si", 0.4583, 0.6877, 0.341], ["Si", 0.2536, 0.3506, 0.8258], ["Si", 0.62, 0.999, 0.8538], ["O", 0.6517, 0.3042, 0.5974], ["Si", 0.9947, 0.5127, 0.1193], ["O", 0.3303, 0.6567, 0.3686], ["Si", 0.0624, 0.7437, 0.8251], ["Si", 0.2237, 0.2543, 0.0408], ["Si", 0.4886, 0.8861, 0.1795], ["O", 0.0185, 0.9587, 0.2186], ["O", 0.0487, 0.2678, 0.6433], ["O", 0.8011, 0.1784, 0.9437], ["O", 0.3594, 0.5656, 0.5504], ["Si", 0.9359, 0.0443, 0.1578], ["O", 0.9321, 0.0212, 0.0254], ["O", 0.4409, 0.2833, 0.5477], ["O", 0.159, 0.5376, 0.4067], ["Ba", 0.7753, 0.5822, 0.5913], ["O", 0.4695, 0.8129, 0.292], ["O", 0.9526, 0.9988, 0.6042], ["O", 0.2961, 0.1417, 0.0521], ["Si", 0.9198, 0.5242, 0.8646], ["O", 0.3941, 0.9814, 0.1705], ["Si", 0.6784, 0.4676, 0.9146], ["O", 0.6791, 0.4535, 0.0497], ["O", 0.5445, 0.631, 0.6718], ["Ba", 0.0464, 0.7063, 0.3358], ["O", 0.1127, 0.8566, 0.541], ["O", 0.4823, 0.8025, 0.0739], ["O", 0.5223, 0.6862, 0.4631], ["Si", 0.0212, 0.9418, 0.5013], ["Si", 0.1428, 0.1843, 0.6945], ["Si", 0.7486, 0.2132, 0.5704], ["Ba", 0.324, 0.88, 0.4961], ["O", 0.1142, 0.0572, 0.7254], ["O", 0.734, 0.9732, 0.9247], ["O", 0.6138, 0.2476, 0.0436], ["Si", 0.6379, 0.9681, 0.596], ["O", 0.1716, 0.685, 0.7687], ["Si", 0.5541, 0.343, 0.5143], ["Si", 0.4901, 0.5906, 0.5534], ["O", 0.2551, 0.3927, 0.5153], ["O", 0.2889, 0.3397, 0.9572], ["O", 0.8131, 0.7058, 0.4426], ["O", 0.9684, 0.5002, 0.9854], ["O", 0.2351, 0.7291, 0.1161], ["O", 0.6315, 0.9511, 0.7316], ["O", 0.981, 0.1702, 0.1872], ["O", 0.3464, 0.5303, 0.1391], ["Si", 0.4558, 0.8286, 0.9443], ["Si", 0.6882, 0.2388, 0.3396], ["O", 0.9803, 0.3816, 0.1636], ["O", 0.5678, 0.5282, 0.8675], ["O", 0.9663, 0.6457, 0.8209], ["O", 0.5107, 0.3903, 0.1786], ["O", 0.8427, 0.2473, 0.6604], ["Si", 0.3202, 0.3092, 0.5969], ["O", 0.5821, 0.3044, 0.3899], ["Si", 0.7946, 0.837, 0.446], ["O", 0.3454, 0.3472, 0.7268], ["Si", 0.6751, 0.2249, 0.9249], ["O", 0.9394, 0.4204, 0.7787], ["O", 0.1818, 0.2955, 0.167], ["Si", 0.9371, 0.3456, 0.6636], ["O", 0.3691, 0.4489, 0.3447], ["O", 0.7838, 0.5396, 0.8684], ["O", 0.7846, 0.239, 0.4377], ["O", 0.5603, 0.4786, 0.5229], ["Si", 0.6987, 0.9956, 0.2635], ["O", 0.6055, 0.1344, 0.8544], ["O", 0.1783, 0.2414, 0.8099], ["Si", 0.1257, 0.984, 0.3008], ["O", 0.5135, 0.5939, 0.2612], ["Si", 0.6298, 0.3525, 0.128], ["O", 0.9203, 0.888, 0.4275], ["O", 0.2043, 0.9424, 0.0651], ["O", 0.0761, 0.0389, 0.4173], ["O", 0.3213, 0.8242, 0.9293], ["O", 0.912, 0.0392, 0.8123], ["Si", 0.2411, 0.5951, 0.0897], ["Si", 0.2443, 0.5865, 0.8248], ["Si", 0.4985, 0.6207, 0.7999], ["Si", 0.9995, 0.9834, 0.7286], ["O", 0.1296, 0.5349, 0.1289], ["Ba", 0.0642, 0.3502, 0.4119], ["O", 0.5117, 0.7368, 0.8639], ["O", 0.6827, 0.3437, 0.861], ["O", 0.1874, 0.4662, 0.803], ["O", 0.0189, 0.8542, 0.7638], ["O", 0.1934, 0.8743, 0.3226], ["O", 0.7036, 0.0891, 0.5794], ["Si", 0.2149, 0.8187, 0.015], ["Si", 0.8453, 0.0511, 0.9274], ["O", 0.1019, 0.783, 0.949], ["O", 0.2459, 0.1935, 0.6063], ["Si", 0.2774, 0.0341, 0.1321], ["O", 0.8105, 0.0316, 0.1995], ["O", 0.9318, 0.5978, 0.1928]]}, "structure_after_r2scan": {"lattice_angstrom": [[11.985, -0.096, -0.102], [-0.096, 11.815, 0.157], [-0.102, 0.157, 12.088]], "sites_fractional": [["O", 0.7288, 0.8697, 0.5634], ["O", 0.6071, 0.9521, 0.1718], ["O", 0.6539, 0.1098, 0.3149], ["Si", 0.2905, 0.5192, 0.4305], ["O", 0.2093, 0.0721, 0.2349], ["Si", 0.0504, 0.2735, 0.1306], ["Si", 0.4341, 0.4857, 0.2313], ["O", 0.7124, 0.8902, 0.3493], ["O", 0.5149, 0.9489, 0.5446], ["O", 0.2495, 0.5977, 0.9532], ["O", 0.3667, 0.5929, 0.7785], ["O", 0.0877, 0.2512, 0.0033], ["O", 0.7128, 0.3139, 0.2294], ["O", 0.5081, 0.9513, 0.9106], ["O", 0.9298, 0.4273, 0.5637], ["Si", 0.461, 0.688, 0.3382], ["Si", 0.2587, 0.3543, 0.8272], ["Si", 0.6203, 0.9994, 0.8525], ["O", 0.662, 0.3082, 0.5969], ["Si", 0.9939, 0.5132, 0.1189], ["O", 0.333, 0.6538, 0.364], ["Si", 0.059, 0.7446, 0.8202], ["Si", 0.2232, 0.2625, 0.0398], ["Si", 0.4888, 0.8864, 0.1719], ["O", 0.0205, 0.9512, 0.2213], ["O", 0.0558, 0.2696, 0.6567], ["O", 0.8027, 0.178, 0.9475], ["O", 0.3605, 0.5657, 0.5475], ["Si", 0.9372, 0.0384, 0.1591], ["O", 0.931, 0.0151, 0.028], ["O", 0.4466, 0.2798, 0.5581], ["O", 0.1596, 0.5339, 0.403], ["Ba", 0.7785, 0.5765, 0.5978], ["O", 0.4703, 0.8147, 0.2863], ["O", 0.9573, 0.0132, 0.6024], ["O", 0.2935, 0.1477, 0.0482], ["Si", 0.9163, 0.5212, 0.8653], ["O", 0.394, 0.9809, 0.1574], ["Si", 0.6756, 0.4709, 0.9155], ["O", 0.6769, 0.4569, 0.0498], ["O", 0.5438, 0.6326, 0.6708], ["Ba", 0.0372, 0.7063, 0.3402], ["O", 0.1033, 0.8564, 0.5423], ["O", 0.4827, 0.7999, 0.0696], ["O", 0.5255, 0.6888, 0.4603], ["Si", 0.018, 0.9488, 0.501], ["Si", 0.1492, 0.1819, 0.7054], ["Si", 0.7525, 0.2112, 0.5698], ["Ba", 0.3194, 0.8636, 0.5045], ["O", 0.1156, 0.0533, 0.7372], ["O", 0.7334, 0.97, 0.9253], ["O", 0.616, 0.2455, 0.0461], ["Si", 0.6344, 0.9634, 0.5977], ["O", 0.1691, 0.6908, 0.7645], ["Si", 0.5579, 0.3415, 0.5172], ["Si", 0.4916, 0.5918, 0.5519], ["O", 0.2603, 0.3881, 0.514], ["O", 0.292, 0.3515, 0.9593], ["O", 0.8169, 0.7061, 0.4479], ["O", 0.9638, 0.4966, 0.9867], ["O", 0.2359, 0.7314, 0.1104], ["O", 0.6325, 0.9493, 0.7331], ["O", 0.9857, 0.1656, 0.1847], ["O", 0.3473, 0.532, 0.1373], ["Si", 0.4535, 0.8298, 0.941], ["Si", 0.6876, 0.2387, 0.3416], ["O", 0.9806, 0.3805, 0.1682], ["O", 0.5635, 0.5295, 0.8676], ["O", 0.9661, 0.6418, 0.8169], ["O", 0.5089, 0.3883, 0.1776], ["O", 0.8493, 0.239, 0.6599], ["Si", 0.325, 0.3081, 0.6019], ["O", 0.5822, 0.3007, 0.3946], ["Si", 0.7904, 0.8378, 0.4493], ["O", 0.3492, 0.3533, 0.7287], ["Si", 0.6764, 0.2251, 0.9284], ["O", 0.9326, 0.4168, 0.7813], ["O", 0.1846, 0.297, 0.1665], ["Si", 0.9411, 0.3428, 0.6679], ["O", 0.3695, 0.4448, 0.3432], ["O", 0.7812, 0.5434, 0.867], ["O", 0.7873, 0.2382, 0.4378], ["O", 0.5614, 0.4793, 0.5239], ["Si", 0.6977, 0.9938, 0.2627], ["O", 0.6082, 0.1367, 0.8528], ["O", 0.1917, 0.236, 0.8192], ["Si", 0.1293, 0.9814, 0.3021], ["O", 0.5161, 0.5929, 0.2625], ["Si", 0.6279, 0.3527, 0.1284], ["O", 0.9113, 0.9014, 0.4297], ["O", 0.1985, 0.9462, 0.058], ["O", 0.0795, 0.042, 0.4131], ["O", 0.3188, 0.8293, 0.9251], ["O", 0.9101, 0.041, 0.8133], ["Si", 0.2412, 0.5959, 0.0859], ["Si", 0.2411, 0.5898, 0.8219], ["Si", 0.4959, 0.6238, 0.7971], ["Si", 0.9954, 0.987, 0.729], ["O", 0.1294, 0.5337, 0.1245], ["Ba", 0.0651, 0.3423, 0.4167], ["O", 0.5086, 0.741, 0.8596], ["O", 0.6823, 0.3465, 0.8638], ["O", 0.1853, 0.4665, 0.7986], ["O", 0.0066, 0.8529, 0.7576], ["O", 0.1947, 0.8698, 0.3294], ["O", 0.6982, 0.0878, 0.5766], ["Si", 0.2125, 0.8222, 0.0089], ["Si", 0.8456, 0.0495, 0.9286], ["O", 0.0992, 0.7847, 0.9424], ["O", 0.2495, 0.1906, 0.6162], ["Si", 0.2757, 0.0353, 0.1261], ["O", 0.813, 0.0277, 0.2039], ["O", 0.9325, 0.6004, 0.1884]]}, "run_times": ["r²SCAN and HSE06 on the channel's crystal in our DFT code (8 atoms): 8 s on 16 vCPUs (Intel Xeon).", "melt, quench and vibrations of the glass with PET-MAD, 6 runs (113 atoms): 2,093 to 2,197 s each on 4 vCPUs (AMD EPYC).", "r²SCAN relaxation of the glass in our DFT code, 6 runs (113 atoms): 228 to 357 s each on 16 vCPUs (AMD EPYC, Intel Xeon).", "levels of the glass in our DFT code, once with HSE06 and twice with dielectric-dependent PBE0, 6 runs (113 atoms): 229 to 503 s each on 16 vCPUs (AMD EPYC, Intel Xeon).", "melt and quench of the insulator on the channel with PET-MAD, 10 runs (287 atoms): 700 to 5,873 s each on 16 vCPUs (AMD EPYC, Intel Xeon).", "r²SCAN relaxation of the stack in our DFT code, 10 runs (383 atoms): 205 to 491 s each on 16 vCPUs (Intel Xeon)."]}